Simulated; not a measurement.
{"formula": "ZnCoAs2O7", "space_group": "P2_1/c", "property": "Bader charges", "method": {"name": "r²SCAN+U (U = 2.3 eV on Co), with Bader's analysis of the density", "program": "our DFT code", "known_error": "In our tests on over 100 crystals, our DFT code's and VASP's mean charges of an element differed by 0.01 e in the median, and by about 0.3 e at most, in perchlorates, where our DFT code's match a calculation with all the electrons."}, "notes": ["A Bader charge is not an oxidation state: in a salt it's usually smaller, and in an alloy it also counts how the atoms share the space.", "Our own script averages the atoms' charges, and gives any maximum of the density on a bond between two like atoms of a non-metal or metalloid to those atoms.", "The remaining notes are on the crystal's structure and ground state.", "In our tests on oxides, the gap in r²SCAN with a U missed measured ones by 0.5 eV on average, and was about as often too wide as too narrow.", "r²SCAN+U can choose the wrong magnetic order, or give one to a crystal that really has none."], "structure": {"cell": {"a": 7.208, "b": 8.535, "c": 9.576, "beta": 114.49}, "sites": [["Zn", "4e", 0.2312, 0.0676, 0.1157], ["Co", "4e", 0.3047, 0.0568, 0.6706], ["As", "4e", 0.0468, 0.7384, 0.7309], ["As", "4e", 0.48, 0.7314, 0.0366], ["O", "4e", 0.0208, 0.5926, 0.6064], ["O", "4e", 0.0928, 0.59, 0.1723], ["O", "4e", 0.1486, 0.2437, 0.7168], ["O", "4e", 0.2436, 0.6735, 0.9007], ["O", "4e", 0.3615, 0.2418, 0.5518], ["O", "4e", 0.4569, 0.5977, 0.6146], ["O", "4e", 0.4786, 0.0794, 0.3428]], "relaxed_in": "r²SCAN+U (U = 2.3 eV on Co)", "starting_structure": "a calculated one from the Materials Project"}, "values": {"mean_charges_e": {"Zn": 1.46, "Co": 1.47, "As": 2.87, "O": -1.24}, "mean_basin_volumes_Å3": {"Zn": 9.3, "Co": 10.6, "As": 7.4, "O": 14.2}}, "ground_state": {"method": "r²SCAN+U", "program": "our DFT code", "energy_above_hull_meV_per_atom": 17, "magnetic_order": "antiferromagnetic"}, "run_times": {"this_property": ["Our DFT code, r²SCAN+U single point with Bader charges (44 atoms, 72 k-points, spin-polarised): 3.7 min on 16 vCPUs (AMD EPYC)."]}}